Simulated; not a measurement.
{"material": "amorphous SiO₂/largely crystalline HfO₂ with an oxide layer of 75% Ta and 25% Lu", "family": "dipole layers between amorphous silica and largely crystalline hafnia", "design": {"dopant": "Lu", "codopant": "Ta", "share": 75}, "added_cations_1e14_per_cm2": {"Lu": 1.81, "Ta": 5.44}, "method": "Learned potentials made this structure. NEP89 quenched the two films, and PET-MAD relaxed them, and then, with every mass set to 25 u, melted the middle of the stack at 5000 K, held it at 3200 K for 4.5 ps, cooled it to 1400 K in 9 ps and then to 100 K, and relaxed it. r²SCAN at 500 eV (PAW, Γ point, dipole correction) then relaxed it for up to 12 steps, towards 0.12 eV/Å. Atoms tagged 0 stayed where the potentials put them, and those tagged 2 moved as one body. The undoped stacks' and crystalline oxides' values were calculated beforehand in the DFT code, with the same PAW files. A threshold shift is the vacuum step of a blank, which is the same stack with a layer of HfO₂, less this stack's.", "check_against_measurements": "This method missed its check: for six elements, differences between mean shifts were 0.32 V off, where 0.25 was allowed and predicting no change gives 0.44. That supports a large change's direction, and not its size. The other quantities are unchecked. No measured shift was compared for Lu.", "limits": "There is no silicon channel, gate metal or fixed charge, and the layer was put at the interface by hand. The potentials have no explicit long-range electrostatics. PET-MAD's energies favour large dipoles more than r²SCAN's do, so it probably exaggerates differences between layers. The slab's free faces can set its gap. The melt's height is fixed by an assumed volume for each oxide, which the added thickness mostly repeats.", "note": "This is one small glass. Its step scatters from glass to glass by 0.6 to 1.2 V, depending on the layer, so only the mean of many is a prediction. A state's shares are as the DFT code divides it among the atoms, and another division would give other shares.", "zero_of_the_shifts": "The blank only adds HfO₂ to HfO₂, which should shift nothing, yet its vacuum step lies 0.26 ± 0.05 V from that of the stack with no layer, for an unknown cause. So the zero of these shifts is unsure by about that much, and those from the blank were mostly more negative than the measured ones.", "threshold_shift_of_all_cells_V": {"mean": 0.035, "standard_error": 0.078, "cells": 127, "mean_from_the_stack_with_no_layer": 0.296}, "r2SCAN": {"vacuum_step_hafnia_less_silica_eV": -2.115, "slab_gap_eV": 3.785, "highest_filled_state_shares": {"Si": 0.02, "O": 0.93, "Hf": 0.01, "Ta": 0.0, "Lu": 0.03}, "lowest_empty_state_shares": {"Si": 0.0, "O": 0.36, "Hf": 0.08, "Ta": 0.55, "Lu": 0.01}, "threshold_shift_V": 0.263, "largest_force_left_eV_per_angstrom": 0.08, "dopants": {"Lu": {"effective_coordination_number": 5.04, "oxygen_bond_angstrom": 2.211, "share_of_its_oxygens_on_Si": 0.22, "share_of_its_oxygens_on_Hf": 0.44}, "Ta": {"effective_coordination_number": 5.37, "oxygen_bond_angstrom": 1.957, "share_of_its_oxygens_on_Si": 0.22, "share_of_its_oxygens_on_Hf": 0.59}}, "Si_O_Si_bridges": 43, "oxygens_on_one_Si": 10, "O_O_bonds": 0}, "structure_from_the_learned_potentials": {"cell_angstrom": [10.5, 10.5, 30.0], "elements": "Si Si Si O O O O O Si O O O O O O O O O Si O Si O O O Si O O O O O Si O Si O O Si Si O Si Si Si O O O Si O O O Si O O Si O Si Si O O O O O O O O Si O O O Si Si O Si Si Hf O O Hf Hf O Hf O O O O O O Hf O Hf O Hf Hf O O Hf Hf O O O O Hf O O Hf O O O O Hf Hf Hf O Hf O O O O O Hf O O O O O Hf O Hf Hf O Hf O O O Hf O Hf O O O O O Hf O O O Ta O O Ta O O Ta O O O O Lu O O O Ta O O Lu O O O O O Ta Ta", "tags": "10100011001001011011010010101011010110001111011001101101000110010101100012212221222112122222121212221112112111221111212111212122111122222121112111111111111111111111111111", "positions_angstrom": [[5.323, 9.328, 10.866], [5.356, 6.507, 6.116], [5.544, 1.473, 9.441], [4.18, 5.397, 5.955], [1.628, 4.806, 5.883], [1.114, 8.47, 8.05], [2.885, 3.221, 12.022], [5.85, 3.603, 14.679], [8.049, 5.33, 6.327], [6.78, 2.412, 8.78], [10.192, 1.479, 13.371], [6.089, 2.103, 6.264], [2.906, 4.525, 8.179], [4.365, 5.162, 12.84], [0.042, 10.028, 6.251], [9.302, 3.589, 14.703], [3.675, 9.256, 10.896], [6.75, 5.894, 5.522], [3.191, 5.528, 9.407], [5.71, 6.32, 14.765], [1.043, 8.726, 6.457], [5.609, 7.986, 9.985], [2.514, 9.02, 5.898], [9.442, 9.755, 8.584], [0.521, 1.891, 9.729], [4.476, 9.098, 7.802], [1.568, 3.082, 15.084], [7.927, 3.803, 6.836], [5.924, 0.69, 14.307], [8.487, 1.21, 7.033], [9.505, 4.12, 11.065], [4.628, 1.928, 10.721], [0.017, 8.71, 9.207], [9.894, 4.972, 12.407], [3.513, 2.834, 6.242], [3.064, 1.843, 11.19], [9.172, 1.43, 12.075], [0.571, 7.324, 5.797], [4.574, 1.642, 6.615], [4.758, 7.742, 8.636], [3.491, 4.672, 11.597], [10.08, 1.017, 10.767], [6.022, 0.015, 9.969], [4.442, 4.826, 10.242], [0.358, 5.767, 6.236], [0.189, 3.419, 10.174], [0.992, 9.281, 10.418], [5.62, 6.753, 7.698], [9.351, 6.058, 8.762], [1.751, 8.646, 12.767], [8.825, 5.051, 9.922], [4.083, 9.208, 6.221], [2.284, 5.526, 10.803], [1.18, 7.683, 13.923], [9.804, 0.37, 7.455], [9.724, 7.387, 9.61], [4.896, 7.964, 5.496], [0.142, 5.61, 7.857], [4.504, 1.344, 8.22], [7.961, 0.462, 12.482], [10.041, 7.502, 14.185], [0.369, 1.413, 8.16], [4.37, 0.25, 5.797], [4.999, 4.937, 14.3], [9.456, 5.36, 5.501], [2.123, 1.771, 9.883], [3.315, 7.041, 8.802], [2.188, 9.554, 11.498], [6.837, 10.203, 13.439], [8.207, 6.273, 7.648], [3.06, 4.377, 6.556], [7.349, 2.369, 7.244], [5.047, 6.331, 16.682], [9.933, 5.285, 24.447], [6.436, 8.092, 24.503], [6.449, 7.761, 19.208], [1.186, 9.243, 24.072], [9.935, 0.035, 24.448], [8.184, 3.992, 24.076], [3.207, 2.881, 17.015], [1.185, 7.773, 22.681], [1.183, 5.249, 22.489], [2.933, 5.285, 24.443], [10.057, 3.814, 20.143], [2.985, 6.301, 17.29], [2.935, 1.409, 22.973], [10.115, 9.159, 20.285], [8.187, 9.242, 24.076], [6.432, 2.842, 24.504], [6.434, 1.406, 22.978], [1.184, 3.993, 24.071], [8.182, 2.522, 22.69], [6.458, 1.194, 20.724], [2.935, 6.659, 22.973], [8.212, 5.019, 20.335], [4.693, 10.498, 22.49], [1.857, 8.298, 15.292], [2.936, 8.095, 24.498], [4.69, 5.249, 22.491], [4.685, 3.993, 24.073], [8.444, 5.858, 15.23], [2.896, 3.908, 20.578], [2.998, 7.613, 19.12], [8.185, 7.772, 22.687], [1.61, 4.165, 18.433], [6.179, 4.945, 17.185], [8.184, 5.246, 22.493], [8.139, 7.791, 15.713], [9.753, 7.678, 18.88], [2.977, 2.535, 19.055], [4.687, 7.773, 22.685], [9.932, 1.407, 22.976], [6.512, 3.83, 20.606], [9.882, 6.286, 20.852], [2.98, 6.403, 20.798], [6.486, 6.382, 20.84], [8.184, 10.497, 22.493], [8.197, 10.254, 20.407], [6.434, 5.283, 24.45], [9.905, 1.166, 20.786], [8.18, 6.384, 18.872], [6.38, 9.172, 20.71], [1.183, 10.498, 22.489], [1.224, 10.4, 20.334], [9.938, 8.094, 24.499], [4.626, 10.247, 20.35], [4.688, 9.243, 24.074], [1.182, 2.522, 22.682], [1.194, 5.16, 20.318], [2.829, 9.123, 20.575], [4.668, 8.853, 18.828], [4.786, 3.585, 18.975], [6.436, 6.656, 22.977], [4.685, 2.524, 22.684], [9.934, 6.658, 22.975], [6.435, 0.033, 24.452], [2.936, 0.036, 24.442], [8.592, 2.906, 11.669], [2.933, 2.845, 24.497], [1.066, 1.456, 18.881], [4.745, 5.003, 20.431], [2.918, 1.167, 20.777], [9.935, 2.844, 24.501], [9.643, 8.098, 16.95], [6.346, 2.427, 19.101], [4.793, 6.409, 18.948], [4.688, 1.166, 18.895], [0.027, 2.164, 15.119], [0.443, 0.384, 15.879], [5.938, 9.342, 12.345], [1.82, 9.781, 16.435], [3.752, 4.918, 15.399], [0.56, 5.215, 15.992], [6.429, 2.186, 17.154], [1.443, 6.104, 13.724], [7.612, 3.848, 16.23], [8.069, 3.582, 18.701], [1.09, 6.76, 19.057], [2.476, 0.585, 12.062], [10.121, 5.445, 14.273], [7.614, 9.162, 14.427], [9.778, 2.507, 17.006], [4.885, 1.795, 15.726], [3.342, 0.19, 16.161], [8.07, 8.94, 18.914], [1.738, 9.254, 18.264], [6.523, 7.723, 17.018], [8.223, 1.143, 18.909], [9.738, 2.312, 18.924], [2.235, 4.572, 16.612]]}, "structure_after_r2SCAN": {"cell_angstrom": [10.5, 10.5, 30.0], "elements": "Si Si Si O O O O O Si O O O O O O O O O Si O Si O O O Si O O O O O Si O Si O O Si Si O Si Si Si O O O Si O O O Si O O Si O Si Si O O O O O O O O Si O O O Si Si O Si Si Hf O O Hf Hf O Hf O O O O O O Hf O Hf O Hf Hf O O Hf Hf O O O O Hf O O Hf O O O O Hf Hf Hf O Hf O O O O O Hf O O O O O Hf O Hf Hf O Hf O O O Hf O Hf O O O O O Hf O O O Ta O O Ta O O Ta O O O O Lu O O O Ta O O Lu O O O O O Ta Ta", "tags": "10100011001001011011010010101011010110001111011001101101000110010101100012212221222112122222121212221112112111221111212111212122111122222121112111111111111111111111111111", "positions_angstrom": [[5.378, 9.366, 10.771], [5.356, 6.507, 6.116], [5.578, 1.459, 9.408], [4.18, 5.397, 5.955], [1.628, 4.806, 5.883], [1.114, 8.47, 8.05], [3.017, 3.238, 12.008], [6.092, 3.752, 14.484], [8.049, 5.33, 6.327], [6.78, 2.412, 8.78], [10.244, 1.544, 13.279], [6.089, 2.103, 6.264], [2.906, 4.525, 8.179], [4.578, 5.229, 12.648], [0.042, 10.028, 6.251], [9.489, 3.76, 14.497], [3.734, 9.407, 10.696], [6.75, 5.894, 5.522], [3.226, 5.525, 9.376], [5.98, 6.476, 14.484], [1.043, 8.726, 6.457], [5.624, 7.968, 9.981], [2.514, 9.02, 5.898], [9.442, 9.755, 8.584], [0.585, 1.957, 9.678], [4.476, 9.098, 7.802], [1.74, 3.35, 14.794], [7.927, 3.803, 6.836], [6.066, 0.787, 14.179], [8.487, 1.21, 7.033], [9.598, 4.192, 11.006], [4.699, 1.884, 10.719], [0.017, 8.71, 9.207], [10.095, 5.107, 12.26], [3.513, 2.834, 6.242], [3.128, 1.868, 11.148], [9.234, 1.518, 11.986], [0.571, 7.324, 5.797], [4.574, 1.642, 6.615], [4.758, 7.742, 8.636], [3.619, 4.666, 11.513], [10.145, 1.093, 10.705], [6.116, 0.003, 9.861], [4.508, 4.786, 10.124], [0.358, 5.767, 6.236], [0.26, 3.492, 10.096], [0.997, 9.33, 10.388], [5.62, 6.753, 7.698], [9.351, 6.058, 8.762], [2.01, 8.625, 12.599], [8.806, 5.053, 9.898], [4.083, 9.208, 6.221], [2.38, 5.522, 10.801], [1.419, 7.769, 13.798], [9.804, 0.37, 7.455], [9.741, 7.38, 9.62], [4.896, 7.964, 5.496], [0.142, 5.61, 7.857], [4.504, 1.344, 8.22], [7.99, 0.562, 12.276], [10.279, 7.636, 13.998], [0.369, 1.413, 8.16], [4.37, 0.25, 5.797], [5.258, 5.086, 14.081], [9.456, 5.36, 5.501], [2.189, 1.85, 9.84], [3.315, 7.041, 8.802], [2.268, 9.617, 11.362], [6.925, 10.299, 13.266], [8.207, 6.273, 7.648], [3.06, 4.377, 6.556], [7.349, 2.369, 7.244], [5.291, 6.574, 16.394], [10.197, 5.582, 24.126], [6.7, 8.388, 24.182], [6.711, 8.047, 18.876], [1.45, 9.54, 23.751], [10.199, 0.331, 24.128], [8.448, 4.289, 23.756], [3.4, 3.1, 16.737], [1.449, 8.07, 22.36], [1.447, 5.545, 22.168], [3.198, 5.582, 24.122], [10.318, 4.116, 19.868], [3.224, 6.538, 17.006], [3.199, 1.706, 22.652], [10.363, 9.462, 20.007], [8.451, 9.538, 23.755], [6.696, 3.139, 24.183], [6.698, 1.702, 22.657], [1.448, 4.29, 23.75], [8.446, 2.818, 22.369], [6.696, 1.489, 20.426], [3.2, 6.956, 22.652], [8.471, 5.32, 20.017], [4.957, 10.795, 22.17], [2.091, 8.445, 15.128], [3.2, 8.392, 24.178], [4.954, 5.546, 22.17], [4.949, 4.289, 23.753], [8.663, 6.038, 15.042], [3.155, 4.194, 20.315], [3.263, 7.889, 18.825], [8.449, 8.069, 22.366], [1.886, 4.432, 18.183], [6.418, 5.208, 16.955], [8.448, 5.542, 22.172], [8.439, 7.988, 15.468], [10.029, 7.961, 18.606], [3.224, 2.812, 18.783], [4.951, 8.07, 22.364], [10.196, 1.703, 22.655], [6.765, 4.132, 20.302], [10.135, 6.595, 20.536], [3.253, 6.691, 20.49], [6.758, 6.679, 20.516], [8.448, 10.793, 22.173], [8.458, 10.526, 20.093], [6.698, 5.58, 24.129], [10.16, 1.466, 20.482], [8.462, 6.664, 18.544], [6.642, 9.466, 20.378], [1.447, 10.795, 22.168], [1.503, 10.658, 20.02], [10.202, 8.391, 24.178], [4.887, 10.525, 20.027], [4.952, 9.54, 23.753], [1.446, 2.818, 22.361], [1.46, 5.444, 20.017], [3.108, 9.397, 20.292], [4.92, 9.142, 18.503], [5.018, 3.856, 18.69], [6.7, 6.953, 22.656], [4.949, 2.82, 22.363], [10.198, 6.954, 22.654], [6.699, 0.33, 24.131], [3.2, 0.332, 24.121], [8.687, 3.017, 11.658], [3.197, 3.142, 24.176], [1.328, 1.73, 18.611], [4.994, 5.288, 20.116], [3.188, 1.444, 20.468], [10.199, 3.141, 24.18], [9.952, 8.389, 16.678], [6.597, 2.714, 18.83], [5.045, 6.696, 18.642], [4.941, 1.439, 18.571], [0.238, 2.359, 14.928], [0.659, 0.588, 15.67], [5.95, 9.423, 12.267], [2.018, 9.976, 16.199], [4.016, 5.123, 15.175], [0.695, 5.385, 15.904], [6.695, 2.432, 16.908], [1.689, 6.182, 13.677], [7.817, 4.079, 15.972], [8.333, 3.853, 18.432], [1.366, 7.045, 18.773], [2.498, 0.624, 12.006], [10.336, 5.568, 14.118], [7.804, 9.295, 14.192], [10.044, 2.721, 16.775], [5.091, 1.963, 15.572], [3.546, 0.365, 15.921], [8.345, 9.214, 18.607], [1.953, 9.538, 18.05], [6.785, 7.963, 16.723], [8.469, 1.422, 18.629], [9.994, 2.584, 18.689], [2.452, 4.817, 16.335]]}, "run_times": ["melt and quench of 2 cells with the learned potential PET-MAD, 64 runs (170 atoms): 3,289 to 6,056 s each on 4 vCPUs (AMD EPYC, Intel Xeon).", "r²SCAN relaxation, 127 runs (170 atoms): 133 to 1,243 s each on 16 vCPUs (AMD EPYC, Intel Xeon).", "HSE06 single point, 4 runs (170 atoms): 658 to 1,104 s each on 16 vCPUs (AMD EPYC, Intel Xeon)."]}